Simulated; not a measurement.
{"material": "amorphous Sn₀.₈Zr₀.₂O₂ on monolayer MoSe₂", "family": "amorphous insulators on monolayer channels", "design": {"channel": "MoSe2", "host": "Sn", "guest": "Zr", "share": 0.2, "nitrogen": 0}, "what": "one periodic stack of amorphous Sn₀.₈Zr₀.₂O₂ and monolayer MoSe₂, with two interfaces", "formula": "Mo12Sn36Zr9H8O94Se24", "method": "A stack is periodic, with one perfect trigonal prismatic sheet of 12 formula units between the two faces of a film of the insulator. The film was melted and quenched alone by the learned potential PET-MAD, with every mass set to 25 u, and four hydrogens on each face, which extra anions balance (two H₂O in an oxide). Restraints kept it within 21 Å, the anions apart, and each hydrogen on an anion near its face. That potential, with D3's dispersion, laid the sheet on the film and set the stack's height. Then r²SCAN+rVV10 relaxed its atoms for up to about eight steps at Γ, and r²SCAN at one other k-point lined up the sheet and the film's middle by the potentials at their atoms. The insulator's edges are medians over 6 cells of the glass alone, which PET-MAD quenched and r²SCAN relaxed. They are from PBE0 with 1/ε∞ of exact exchange, in one snapshot of PET-MAD's zero-point and 300 K vibrations. The sheet is cut from the 2H crystal, as r²SCAN+rVV10 relaxes that. Its edges are the free sheet's in HSE06, each moved as spin–orbit coupling moves r²SCAN's. The code is our DFT code, but for the crystal, the spin–orbit shifts and the glass's ε∞, which are VASP's.", "check_against_measurements": {"summary": "This method failed its check, against 20 barriers for holes by photoemission on MoS₂ and WS₂ of one or more layers. A change of insulator was 1.31 eV off (root mean square), where 0.5 was allowed and predicting no change gives 1.28. The values were 1.0 eV off, and the worst, one each of TiO₂ and ZnO, 2.5 eV. Three changes of channel on silica were 0.95 eV off, against 0.57. Six conduction edges by internal photoemission were from 0.4 eV too low to 1.4 eV too high. These figures are from before hydrogen was tethered to the anions in the melt. The channel's gap, which the barrier for electrons subtracts, is unchecked, as are the density, the permittivity and the bonds.", "properties": {}}, "caveats": ["The barriers rest on the dipoles of the film's faces, which the potential and the assumed amount of hydrogen set, and the standard errors leave that out. The potential feels no long-range field, and nothing keeps a film unpolarised. So a stack's barriers are for the film's middle, between faces whose own can differ by 2 eV. An insulator that is grown on a sheet may meet it quite differently, and its screening of the sheet's gap isn't included.", "A stack has a gap if r²SCAN gives it over 0.3 eV at its one k-point. The others are averaged in, and the mean is unsound if they are the majority.", "By our own rule, a cell is partly crystallised if its cations' strongest Bragg peak is over half a perfect crystal's. Glassy ones have 0.15 to 0.4 of it, and some lie between.", "The hybrid's gaps of these glasses can miss those of real films by about 2 eV either way. Silica's is 9.9 eV against a measured 8.9 (Afanas'ev and Stesmans, 2000).", "The quick quench leaves defects in some films, such as molecules of water, or silicon with under four anions."], "this_stack": {"electron_barrier_ev": -0.569, "hole_barrier_ev": 2.261, "r2scan_gap_at_one_k_point_ev": 1.305}, "mean_of_all_stacks": {"electron_barrier_ev": -1.094, "hole_barrier_ev": 2.785, "percent_with_a_gap": 93.75}, "partly_crystallised": false, "strongest_bragg_peak_of_the_cations": 0.358, "closest_pair_across_without_hydrogen": {"atoms": "Se–O", "angstrom": 2.95}, "hydrogens_on_no_anion": 0, "quench_ps": 15.3, "structure_from_learned_potential": {"lattice_angstrom": [[11.46, 0.0, 0.0], [-5.73, 9.924, 0.0], [0.0, 0.0, 25.744]], "sites_fractional": [["Mo", 0.1509, 0.6672, 0.0692], ["Se", 0.8175, 0.3359, 0.0034], ["Se", 0.8176, 0.334, 0.1323], ["Mo", 0.3168, 0.9999, 0.0677], ["Se", 0.9848, 0.6681, 0.0047], ["Se", 0.9842, 0.6687, 0.1333], ["Mo", 0.1503, 0.1683, 0.0684], ["Se", 0.8174, 0.8337, 0.0029], ["Se", 0.8174, 0.8364, 0.1321], ["Mo", 0.3187, 0.5031, 0.0689], ["Se", 0.9856, 0.1689, 0.0028], ["Se", 0.9812, 0.1682, 0.1307], ["Mo", 0.4851, 0.834, 0.0684], ["Se", 0.1527, 0.5028, 0.0038], ["Se", 0.1495, 0.5, 0.1329], ["Mo", 0.4852, 0.3347, 0.0691], ["Se", 0.1497, 0.002, 0.004], ["Se", 0.1513, 0.0012, 0.1317], ["Mo", 0.6509, 0.6692, 0.0681], ["Se", 0.3196, 0.3363, 0.0057], ["Se", 0.3178, 0.335, 0.133], ["Mo", 0.8168, 0.0009, 0.0668], ["Se", 0.4845, 0.6681, 0.0037], ["Se", 0.4855, 0.6691, 0.133], ["Mo", 0.6506, 0.1675, 0.0677], ["Se", 0.3173, 0.8317, 0.005], ["Se", 0.3182, 0.835, 0.1329], ["Mo", 0.818, 0.502, 0.0687], ["Se", 0.4836, 0.1683, 0.0037], ["Se", 0.4829, 0.165, 0.1318], ["Mo", 0.9835, 0.8346, 0.0682], ["Se", 0.6511, 0.5015, 0.0044], ["Se", 0.6516, 0.5031, 0.1326], ["Mo", 0.9846, 0.3355, 0.0674], ["Se", 0.65, 0.0009, 0.0029], ["Se", 0.6517, 0.0021, 0.1318], ["O", 0.9225, 0.5501, 0.4327], ["O", 0.5759, 0.8703, 0.3615], ["O", 0.0989, 0.1344, 0.229], ["O", 0.6971, 0.1528, 0.5464], ["O", 0.8536, 0.9626, 0.3875], ["O", 0.3488, 0.7858, 0.8678], ["O", 0.4232, 0.8425, 0.2829], ["O", 0.5767, 0.8033, 0.7732], ["O", 0.009, 0.6688, 0.8822], ["O", 0.2173, 0.831, 0.6941], ["O", 0.0273, 0.2144, 0.339], ["Sn", 0.4495, 0.4001, 0.8359], ["O", 0.236, 0.6409, 0.3427], ["O", 0.2667, 0.4428, 0.3251], ["Sn", 0.2202, 0.9616, 0.4227], ["O", 0.4412, 0.5529, 0.8716], ["Zr", 0.4345, 0.6149, 0.713], ["O", 0.4941, 0.0996, 0.3169], ["Sn", 0.3266, 0.7907, 0.6335], ["Sn", 0.2727, 0.2991, 0.6703], ["O", 0.4632, 0.837, 0.5682], ["Sn", 0.8223, 0.8519, 0.6799], ["Sn", 0.0173, 0.6728, 0.7157], ["Sn", 0.8074, 0.8999, 0.826], ["O", 0.4618, 0.8128, 0.6865], ["O", 0.4146, 0.3437, 0.3919], ["Sn", 0.6474, 0.2454, 0.7849], ["O", 0.7653, 0.7058, 0.3815], ["O", 0.5361, 0.4588, 0.2941], ["O", 0.5169, 0.5144, 0.7704], ["O", 0.1453, 0.0468, 0.3657], ["O", 0.2997, 0.5202, 0.5396], ["Sn", 0.6294, 0.494, 0.7109], ["Sn", 0.4991, 0.2876, 0.4585], ["Sn", 0.1343, 0.4685, 0.7691], ["Zr", 0.8187, 0.326, 0.5155], ["Sn", 0.3366, 0.6934, 0.5112], ["O", 0.1523, 0.3256, 0.6201], ["Sn", 0.1601, 0.8272, 0.5437], ["O", 0.2272, 0.7796, 0.4742], ["O", 0.4828, 0.2348, 0.8312], ["Sn", 0.9072, 0.151, 0.4105], ["O", 0.4879, 0.0456, 0.7678], ["Sn", 0.8926, 0.1367, 0.7113], ["Sn", 0.9336, 0.128, 0.2718], ["O", 0.2782, 0.9481, 0.9082], ["O", 0.3071, 0.2061, 0.2957], ["O", 0.7254, 0.976, 0.6785], ["O", 0.2553, 0.4228, 0.7226], ["Zr", 0.6715, 0.8222, 0.4232], ["O", 0.7996, 0.9785, 0.5687], ["O", 0.7493, 0.0146, 0.4602], ["O", 0.9911, 0.8362, 0.6985], ["O", 0.6779, 0.3897, 0.3486], ["O", 0.2097, 0.5495, 0.4503], ["Zr", 0.5938, 0.5189, 0.3669], ["O", 0.9121, 0.3127, 0.4445], ["O", 0.8234, 0.5749, 0.7478], ["Sn", 0.2689, 0.1597, 0.5422], ["Sn", 0.105, 0.4578, 0.2974], ["O", 0.914, 0.2557, 0.6481], ["O", 0.7928, 0.3826, 0.8251], ["Zr", 0.0691, 0.4676, 0.6319], ["Sn", 0.6163, 0.0298, 0.3177], ["O", 0.2697, 0.2916, 0.89], ["O", 0.1312, 0.411, 0.8419], ["Sn", 0.9462, 0.8641, 0.3595], ["Sn", 0.9045, 0.8798, 0.5494], ["Sn", 0.1106, 0.2284, 0.833], ["Sn", 0.514, 0.2735, 0.2961], ["O", 0.7405, 0.1446, 0.7539], ["O", 0.6509, 0.6854, 0.6981], ["O", 0.6495, 0.8531, 0.8709], ["O", 0.0695, 0.9014, 0.5919], ["O", 0.0003, 0.3146, 0.2458], ["Sn", 0.1721, 0.967, 0.6576], ["O", 0.629, 0.4945, 0.4443], ["Sn", 0.1213, 0.6339, 0.4089], ["O", 0.11, 0.2463, 0.4288], ["O", 0.4553, 0.4589, 0.6686], ["Sn", 0.2273, 0.2649, 0.361], ["O", 0.1955, 0.6807, 0.5696], ["Zr", 0.3397, 0.1095, 0.7752], ["O", 0.3026, 0.94, 0.6026], ["O", 0.6515, 0.5016, 0.8672], ["Sn", 0.18, 0.7779, 0.8457], ["Sn", 0.15, 0.0172, 0.277], ["Sn", 0.8226, 0.6326, 0.467], ["O", 0.9997, 0.2944, 0.5328], ["O", 0.7368, 0.0361, 0.2617], ["O", 0.4627, 0.2207, 0.5301], ["O", 0.1378, 0.6142, 0.2513], ["O", 0.839, 0.7493, 0.8305], ["O", 0.2764, 0.245, 0.7969], ["O", 0.5244, 0.8042, 0.4772], ["O", 0.267, 0.1608, 0.6186], ["O", 0.3256, 0.6304, 0.7762], ["O", 0.2715, 0.5996, 0.6539], ["O", 0.9762, 0.0518, 0.6571], ["O", 0.0137, 0.8223, 0.4254], ["O", 0.6094, 0.2887, 0.2304], ["Sn", 0.8061, 0.3587, 0.3905], ["Sn", 0.639, 0.9648, 0.5294], ["O", 0.8087, 0.7509, 0.6091], ["O", 0.4025, 0.1108, 0.4208], ["O", 0.305, 0.3053, 0.4932], ["O", 0.0272, 0.251, 0.7633], ["O", 0.0415, 0.8097, 0.3056], ["Zr", 0.8405, 0.5716, 0.5953], ["Zr", 0.8527, 0.5835, 0.8311], ["O", 0.9483, 0.9613, 0.2895], ["O", 0.6778, 0.287, 0.4517], ["Sn", 0.9729, 0.1633, 0.5925], ["O", 0.031, 0.4857, 0.7099], ["O", 0.0716, 0.642, 0.788], ["O", 0.9561, 0.7274, 0.5275], ["O", 0.7728, 0.1748, 0.361], ["O", 0.2002, 0.9888, 0.4999], ["O", 0.9634, 0.0597, 0.8602], ["O", 0.865, 0.9629, 0.7529], ["Sn", 0.5864, 0.9571, 0.7333], ["O", 0.7636, 0.4814, 0.5247], ["O", 0.2232, 0.8253, 0.374], ["O", 0.9907, 0.4721, 0.3541], ["O", 0.5107, 0.6353, 0.3902], ["O", 0.255, 0.9418, 0.2462], ["Sn", 0.4663, 0.7191, 0.839], ["O", 0.0099, 0.6288, 0.6405], ["O", 0.211, 0.9432, 0.8085], ["O", 0.2413, 0.1204, 0.7105], ["O", 0.5534, 0.2961, 0.7322], ["O", 0.923, 0.4432, 0.5787], ["O", 0.7773, 0.7809, 0.4863], ["O", 0.7113, 0.4744, 0.6469], ["Zr", 0.4258, 0.6767, 0.3304], ["O", 0.4951, 0.6532, 0.2647], ["Sn", 0.2059, 0.7824, 0.2928], ["Sn", 0.1759, 0.3759, 0.491], ["O", 0.052, 0.0852, 0.5406], ["H", 0.4361, 0.8323, 0.2464], ["H", 0.5047, 0.5729, 0.2623], ["H", 0.6536, 0.3821, 0.2201], ["H", 0.1718, 0.2238, 0.2208], ["H", 0.2758, 0.3701, 0.9068], ["H", 0.2938, 0.0291, 0.8904], ["H", 0.65, 0.5822, 0.8777], ["H", 0.3618, 0.9454, 0.9059]]}, "structure_after_r2scan": {"lattice_angstrom": [[11.46, 0.0, 0.0], [-5.73, 9.924, 0.0], [0.0, 0.0, 25.744]], "sites_fractional": [["Mo", 0.1026, 0.6234, 0.075], ["Se", 0.7701, 0.291, 0.0103], ["Se", 0.7717, 0.2909, 0.1391], ["Mo", 0.2698, 0.9573, 0.0753], ["Se", 0.936, 0.6247, 0.0106], ["Se", 0.9366, 0.623, 0.1402], ["Mo", 0.1019, 0.1235, 0.0757], ["Se", 0.77, 0.7901, 0.0105], ["Se", 0.7683, 0.7902, 0.14], ["Mo", 0.2701, 0.46, 0.0744], ["Se", 0.9364, 0.1231, 0.0103], ["Se", 0.9334, 0.1234, 0.1389], ["Mo", 0.4367, 0.7909, 0.0748], ["Se", 0.1031, 0.4583, 0.0095], ["Se", 0.1036, 0.4579, 0.1394], ["Mo", 0.439, 0.2915, 0.0747], ["Se", 0.1019, 0.9568, 0.0113], ["Se", 0.1036, 0.9576, 0.1403], ["Mo", 0.6029, 0.6237, 0.075], ["Se", 0.2692, 0.2903, 0.0114], ["Se", 0.2736, 0.2947, 0.1375], ["Mo", 0.7682, 0.9565, 0.0749], ["Se", 0.4375, 0.6253, 0.0098], ["Se", 0.4362, 0.6246, 0.1396], ["Mo", 0.6034, 0.124, 0.0752], ["Se", 0.2691, 0.79, 0.0106], ["Se", 0.2698, 0.79, 0.1393], ["Mo", 0.7703, 0.4579, 0.0751], ["Se", 0.4373, 0.124, 0.0107], ["Se", 0.4366, 0.1238, 0.1394], ["Mo", 0.9357, 0.7899, 0.0759], ["Se", 0.6042, 0.4581, 0.01], ["Se", 0.6038, 0.4574, 0.1398], ["Mo", 0.9376, 0.2915, 0.0745], ["Se", 0.6028, 0.9574, 0.01], ["Se", 0.6021, 0.957, 0.1398], ["O", 0.9304, 0.5293, 0.4475], ["O", 0.5806, 0.8696, 0.3626], ["O", 0.1101, 0.158, 0.2301], ["O", 0.721, 0.1718, 0.5424], ["O", 0.8655, 0.962, 0.3871], ["O", 0.3695, 0.81, 0.8627], ["O", 0.4327, 0.8294, 0.2809], ["O", 0.5836, 0.8174, 0.7667], ["O", 0.0288, 0.6843, 0.8809], ["O", 0.2323, 0.8533, 0.6901], ["O", 0.0305, 0.2061, 0.3392], ["Sn", 0.4713, 0.4227, 0.8339], ["O", 0.234, 0.6415, 0.347], ["O", 0.2635, 0.4412, 0.3252], ["Sn", 0.2553, 0.9797, 0.4212], ["O", 0.4608, 0.5759, 0.8678], ["Zr", 0.4492, 0.6357, 0.7088], ["O", 0.4799, 0.0677, 0.3244], ["Sn", 0.3386, 0.8099, 0.6296], ["Sn", 0.2885, 0.3183, 0.6656], ["O", 0.4762, 0.8588, 0.5646], ["Sn", 0.8362, 0.8704, 0.6769], ["Sn", 0.0329, 0.6947, 0.713], ["Sn", 0.834, 0.9217, 0.8243], ["O", 0.4767, 0.8355, 0.6812], ["O", 0.4215, 0.3544, 0.3879], ["Sn", 0.6643, 0.2649, 0.7822], ["O", 0.7659, 0.7158, 0.3678], ["O", 0.5245, 0.4227, 0.288], ["O", 0.5327, 0.5343, 0.7676], ["O", 0.1389, 0.0407, 0.3828], ["O", 0.3241, 0.5429, 0.5346], ["Sn", 0.6447, 0.5141, 0.7094], ["Sn", 0.5143, 0.3118, 0.4557], ["Sn", 0.1508, 0.4819, 0.7652], ["Zr", 0.8381, 0.3494, 0.5117], ["Sn", 0.3504, 0.7133, 0.5079], ["O", 0.1661, 0.3441, 0.6164], ["Sn", 0.1714, 0.8449, 0.5405], ["O", 0.2493, 0.8116, 0.4711], ["O", 0.5035, 0.256, 0.8279], ["Sn", 0.9169, 0.1501, 0.4093], ["O", 0.5044, 0.0657, 0.7642], ["Sn", 0.9082, 0.1539, 0.709], ["Sn", 0.9382, 0.1326, 0.2708], ["O", 0.2802, 0.9563, 0.9099], ["O", 0.2927, 0.1742, 0.3021], ["O", 0.7411, 0.9941, 0.6757], ["O", 0.2709, 0.4412, 0.7179], ["Zr", 0.6809, 0.8214, 0.4211], ["O", 0.8112, 0.9927, 0.566], ["O", 0.762, 0.0159, 0.458], ["O", 0.0057, 0.8569, 0.6946], ["O", 0.6718, 0.3802, 0.3486], ["O", 0.2097, 0.5708, 0.451], ["Zr", 0.5964, 0.5265, 0.3549], ["O", 0.9123, 0.305, 0.4411], ["O", 0.8398, 0.598, 0.7451], ["Sn", 0.274, 0.1732, 0.5367], ["Sn", 0.1055, 0.4673, 0.3001], ["O", 0.9296, 0.2743, 0.6462], ["O", 0.8141, 0.4027, 0.8204], ["Zr", 0.0811, 0.4856, 0.6298], ["Sn", 0.6218, 0.0251, 0.3156], ["O", 0.2969, 0.3089, 0.887], ["O", 0.1507, 0.4294, 0.8385], ["Sn", 0.9602, 0.8673, 0.3565], ["Sn", 0.9153, 0.8944, 0.5458], ["Sn", 0.1349, 0.2501, 0.8309], ["Sn", 0.5025, 0.2434, 0.3024], ["O", 0.7566, 0.1631, 0.7507], ["O", 0.6654, 0.7043, 0.6947], ["O", 0.67, 0.8771, 0.8638], ["O", 0.0818, 0.9215, 0.5879], ["O", 0.9898, 0.3206, 0.252], ["Sn", 0.1847, 0.9877, 0.6538], ["O", 0.6472, 0.5116, 0.4353], ["Sn", 0.1119, 0.6494, 0.4089], ["O", 0.1212, 0.2632, 0.4276], ["O", 0.471, 0.478, 0.6656], ["Sn", 0.228, 0.2596, 0.3617], ["O", 0.2082, 0.6982, 0.5651], ["Zr", 0.3578, 0.1304, 0.772], ["O", 0.3134, 0.9581, 0.5981], ["O", 0.6712, 0.5212, 0.8642], ["Sn", 0.1985, 0.8017, 0.8449], ["Sn", 0.148, 0.0108, 0.261], ["Sn", 0.8344, 0.6337, 0.4654], ["O", 0.019, 0.3204, 0.5309], ["O", 0.7416, 0.026, 0.2611], ["O", 0.4648, 0.2253, 0.5246], ["O", 0.1526, 0.6238, 0.2523], ["O", 0.8657, 0.7722, 0.8292], ["O", 0.2982, 0.2692, 0.7931], ["O", 0.5373, 0.8178, 0.475], ["O", 0.2794, 0.1792, 0.6134], ["O", 0.3381, 0.6469, 0.7717], ["O", 0.2845, 0.6192, 0.6498], ["O", 0.9916, 0.0707, 0.6536], ["O", 0.002, 0.7648, 0.4143], ["O", 0.6032, 0.2328, 0.2411], ["Sn", 0.8051, 0.3526, 0.3892], ["Sn", 0.6527, 0.982, 0.5257], ["O", 0.8217, 0.7684, 0.606], ["O", 0.4295, 0.1365, 0.4168], ["O", 0.3197, 0.3266, 0.4907], ["O", 0.0443, 0.2668, 0.7607], ["O", 0.061, 0.8225, 0.3011], ["Zr", 0.8516, 0.5883, 0.5936], ["Zr", 0.8762, 0.6038, 0.8285], ["O", 0.9606, 0.9667, 0.2861], ["O", 0.6862, 0.2983, 0.4522], ["Sn", 0.9849, 0.1821, 0.589], ["O", 0.0472, 0.507, 0.7083], ["O", 0.0848, 0.6729, 0.7859], ["O", 0.9694, 0.7397, 0.5251], ["O", 0.7775, 0.1725, 0.3582], ["O", 0.1973, 0.0001, 0.4935], ["O", 0.9904, 0.0806, 0.8574], ["O", 0.8802, 0.9801, 0.7502], ["Sn", 0.6006, 0.9766, 0.7294], ["O", 0.7618, 0.4932, 0.5254], ["O", 0.2419, 0.8412, 0.3712], ["O", 0.9832, 0.4869, 0.3535], ["O", 0.511, 0.6328, 0.3966], ["O", 0.274, 0.9488, 0.2412], ["Sn", 0.4836, 0.7395, 0.8345], ["O", 0.0255, 0.6487, 0.638], ["O", 0.2312, 0.9671, 0.8073], ["O", 0.2596, 0.1412, 0.7065], ["O", 0.5727, 0.3168, 0.7292], ["O", 0.9349, 0.4625, 0.5766], ["O", 0.7947, 0.7892, 0.4821], ["O", 0.7261, 0.4919, 0.6459], ["Zr", 0.4249, 0.674, 0.3389], ["O", 0.5338, 0.6345, 0.2899], ["Sn", 0.2274, 0.7965, 0.2914], ["Sn", 0.1917, 0.399, 0.4877], ["O", 0.0603, 0.1023, 0.5362], ["H", 0.445, 0.8122, 0.2449], ["H", 0.5102, 0.5485, 0.2726], ["H", 0.6637, 0.3241, 0.2297], ["H", 0.1839, 0.2492, 0.224], ["H", 0.2984, 0.3738, 0.9115], ["H", 0.2901, 0.0411, 0.8976], ["H", 0.6724, 0.6014, 0.8773], ["H", 0.3703, 0.968, 0.9111]]}, "definitions": "The barrier for holes is the channel's valence edge less the insulator's, and that for electrons is the insulator's conduction edge less the channel's. By our own rule, the glass's valence edge passes over one filled level for every 20 anions, which in oxides usually puts it 0.2 to 0.7 eV under the highest, and with nitrogen can put it further. Its conduction edge passes over up to as many empty levels that are spread over fewer than ten atoms.", "run_times": ["r²SCAN and HSE06 on the channel in our DFT code, 2 runs (3 to 12 atoms): 10 to 58 s each on 16 vCPUs (AMD EPYC).", "melt, quench and vibrations of the glass with PET-MAD, 6 runs (105 atoms): 1,659 to 2,196 s each on 4 vCPUs (AMD EPYC).", "r²SCAN relaxation of the glass in our DFT code, 6 runs (105 atoms): 96 to 334 s each on 16 vCPUs (AMD EPYC, Intel Xeon).", "levels of the glass in our DFT code, once with HSE06 and twice with dielectric-dependent PBE0, 6 runs (105 atoms): 301 to 720 s each on 16 vCPUs (AMD EPYC, Intel Xeon).", "melt and quench of the film with PET-MAD, 16 runs (147 atoms): 1,055 to 3,185 s each on 4 vCPUs (AMD EPYC, Intel Xeon).", "relaxation of the sheet on the film with PET-MAD and D3, 16 runs (183 atoms): 414 to 853 s each on 4 vCPUs (AMD EPYC).", "r²SCAN+rVV10 relaxation of the stack in our DFT code, 16 runs (183 atoms): 95 to 271 s each on 16 vCPUs (AMD EPYC, Intel Xeon)."]}